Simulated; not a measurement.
{"formula": "CaGd2S2F4", "space_group": "I4/mmm", "property": "effective masses", "method": {"name": "r²SCAN without spin–orbit coupling or phonons, as the bare bands' conductivity masses, averaged over each edge's carriers at 300 K", "program": "The DFT code and BoltzTraP2 26.3.1", "known_error": "We have no test on magnets, whose masses depend strongly on the functional."}, "notes": ["A carrier's mass is the harmonic mean over directions.", "The distance to the next band is the least at one k-point, among the states within 0.1 eV of the edge.", "Spin–orbit coupling on its heavy atoms can change the masses markedly.", "The moments are held in their order, which a real crystal may have lost at 300 K. Another order, even of nearly the same energy, can halve or double a heavy mass.", "Values are capped at 50 mₑ. A heavier mass is only rough, and the interpolation's noise can make it far too light.", "The remaining notes are on the crystal's structure and ground state.", "The gap in r²SCAN is typically 20 to 30% too narrow, by our tests.", "r²SCAN can choose the wrong magnetic order, or give one to a crystal that really has none."], "values": {"electron_mass_mₑ": 0.62, "electron_masses_by_direction_mₑ": {"in the ab plane": 0.45, "along c": 2.7}, "electron_density_of_states_mass_mₑ": 0.75, "effective_density_of_conduction_states_at_300_K_per_cm3": 1.6e+19, "distance_to_the_next_conduction_band_of_its_spin_eV": 0.47, "hole_mass_mₑ": 0.71, "hole_masses_by_direction_mₑ": {"in the ab plane": 0.47, "along c": "over 50"}, "hole_density_of_states_mass_mₑ": 2.6, "effective_density_of_valence_states_at_300_K_per_cm3": 1.1e+20, "distance_to_the_next_valence_band_of_its_spin_eV": 0.0}, "structure": {"cell": {"a": 3.839, "c": 19.141}, "sites": [["Ca", "2a", 0, 0, 0], ["Gd", "4e", 0, 0, 0.3471], ["S", "4e", 0, 0, 0.1975], ["F", "8g", 0, 0.5, 0.0703]], "relaxed_in": "r²SCAN", "starting_structure": "a calculated one, made by putting other elements into a structure from the Materials Project or the Crystallography Open Database and relaxing it with the learned potential PET-OMat"}, "ground_state": {"method": "r²SCAN", "program": "dft", "energy_above_hull_meV_per_atom": 0, "magnetic_order": "antiferromagnetic"}, "notes_on_the_results": {"notes": ["Holes: 0.47 mₑ in the ab plane and over 210 along c, with a harmonic mean of 0.71. Their density-of-states mass, with all bands and valleys, is 2.62 mₑ. Two bands of one spin meet at the edge, to within 5 meV.", "The magnetic cell is twice as large as the crystal's primitive cell. That folds the bands, so the next band can be the same one, brought from another wavevector."]}, "run_times": {"this_property": ["r²SCAN single point with band energies, 7 runs (18 atoms, 196 k-points, spin-polarised): from 24 s (bands at 64 k-points) to 1.8 min (bands at 320 k-points) on 16 vCPUs, summing to 6.4 min.", "BoltzTraP2, band interpolation and Boltzmann transport (18 atoms, 8 bands, 611 irreducible k-points): 37 s on 4 vCPUs (AMD EPYC).", "Together these used 1.8 vCPU-hours."]}}